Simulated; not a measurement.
{"subject": "A step of wet etching: the Hf–O bond of Hf(OH)₃–OHf(OH)₃, attacked in water by OH⁻, with 3 further water molecules", "context": "The cluster is a free molecule that stands for one site of HfO₂, with no lattice to hold it. A metal starts with at most four neighbours here, fewer than it has in many solids, and so may react far more easily than its film. Its levels include its uptake of water, which is taken to be fast, so they aren't like for like with a nonmetal's. It can take up only the case's own few waters, which it shares with any second metal, so it may still have too few. The etchant is met in TMAH, KOH and ammonia baths. Clusters and etchants are crossed systematically, so this needn't be a workable etch, and one step's rate isn't a film's etch rate.", "cluster_smiles": "[OH][Hf]([OH])([OH])[O:2][Hf:1]([OH])([OH])[OH]", "etchant_smiles": "[OH-:3]", "numbered_atoms": "1 is the centre, 2 leaves it, and 3 or an atom like it attacks. Protons on N, O, S and halogens are free to move, so the names are of the starting forms.", "total_charge": -1, "method": {"search": "A learned potential (OrbMol-v2), with a correction for the solvent that we fitted to DFT, searched at random for the complexes, intermediates and saddles, with protons passing directly or by way of the other molecules. It kept only paths on which the named etchant breaks the named bond, though a water may bind the centre too, and which leave the cluster's other bonds whole. So an attack by another of the molecules, on another bond or on a capping group may be faster. It also left out structures with a further bridge to a metal, which can be much lower. Most of that search ran on a quicker network that we taught to copy the potential, which then refined the lowest. A second search tried more of the waters on each metal, and other ways of sharing them and their protons, at the minima and saddles of the likelier paths, and a third did so again at those that then seemed to decide the barrier. DFT converged those that seemed clearly lower, and ωB97M-V chose among them. B3LYP-D4 binds each of a metal's ligands about 10 kJ/mol more weakly than ωB97M-V. That, and its liking for H₃O⁺, were then allowed for in choosing those forms, the paths and the side wells. All structures are closed shells, so no path by way of radicals, or of the solid's own electrons and holes, was searched.", "structures_and_vibrations": "B3LYP-D4 in PySCF, in a C-PCM continuum of water with SMD's radii (but at least 2 Å for metals), then converged the lowest candidates, followed each saddle downhill to both its ends by relaxations in short steps, and gave the vibrations, by differences of its forces. Its basis is def2-SVP on H to F, and def2-TZVP on heavier atoms without the main groups' f functions, with diffuse functions on N, chalcogens and halogens. Every structure, vibration and energy here is from DFT or beyond. ", "energies": "Final energies are single points by PySCF, in the def2-TZVPD basis with density fitting, in SMD's continuum of water at 25 °C, with SMD18's radii for Br and I and at least 2 Å for each metal. Elements past Kr have def2's scalar-relativistic core potentials, and there is no other relativity, no spin–orbit coupling and no counterpoise correction. The second continuum is C-PCM, with 1.2 times the van der Waals radii (1.32 Å for H, and at least 2.4 Å for metals) and no surface tensions. The values in a vacuum are on the same structures. There most ions with two or more negative charges don't bind their last electrons, which only the basis holds in. CCSD(T) is a composite estimate of its basis limit in a vacuum, with ωB97M-V's solvation energy added: Hartree–Fock in quadruple zeta, MP2's correlation extrapolated from triple and quadruple zeta (both by PySCF), and Psi4's DLPNO-CCSD(T) less its local MP2 in triple zeta, with its normal cut-offs, but for a tight one on pairs and looser ones on triples. The bases are jun-cc-pV(n+d)Z for H, B to F and Al to Cl, cc-pwCVnZ for the d block, and aug-cc-pwCVnZ less its highest diffuse shell for the heavier p block, with core potentials from Cu on. The d block's outer cores and the heavier p block's d shells are correlated, and other cores are frozen. On 14 small reactions of ours, the local approximation was 0.014 eV (0.6% of their mean size) from canonical CCSD(T) on average, and at most 0.04 eV (3%), and bound every complex a little too weakly.", "charges_and_bond_orders": "Charges, Wiberg's bond orders (both in intrinsic atomic orbitals) and frontier levels are ωB97M-V's in SMD. Atoms are numbered by their lines in that point's own structure, and angles are in degrees.", "free_energies": "A free energy adds to each method's energy the zero-point and thermal terms of a rigid rotor and harmonic oscillator, with Grimme's free-rotor entropy for soft modes, at 1 mol/L. Each state is the lowest arrangement that was found for it, with no symmetry number or entropy of conformers, so values are for one bond. Changes of conformer and of hydrogen bonds, the moves of protons away from an intermediate's centre or within the reactants' and products' complexes, and a metal's uptake of water are all taken to be fast.", "barriers_and_rates": "The barrier is the largest rise in free energy along the path, from the separate reactants, their complex, or any intermediate that is reached before that rise's top. B3LYP-D4, with estimated thermal terms, judges which minima off the path are so reached. But where such a minimum seemed deep enough to raise the barrier, and its way in lay within about 30 kJ/mol of that top, ωB97M-V at 25 °C settles it for all methods. Every method's barrier is along the path that is lowest by ωB97M-V, which needn't be its own lowest. Rates are Eyring's, with no tunnelling or recrossing. The continuum is that of pure water at 25 °C at every temperature, which is a rough stand-in for a hot or concentrated bath, and its own entropy is counted in the energy. Bringing molecules together costs a gas's entropy here, so a barrier from the separate reactants probably grows too fast with temperature, by roughly 15 kJ/mol in 100 K, and these rates give no reliable activation energy."}, "known_errors": "These calculations missed their check against measurements, in every method. On 31 measured rates of molecules in water, ωB97M-V's barriers are 13 kJ/mol (17%) off on average, which is over a hundredfold in rate. It orders 49 of 53 clearly different pairs of molecules' rates rightly, but its differences are about as far off as the measured ones are large. Against 19 etch rates of Si, Ge and their compounds, each taken as one site's barrier, it's 27 kJ/mol (30%) off, and orders only 16 of 21 clear pairs rightly, so it doesn't predict selectivities. Its 22 activation energies are 30 kJ/mol (51%) too low on average. No molecule tested an oxidation, fluoride's attack on Si, or any bond of Si or Ge but Si–O, and nothing tested HfO₂, ZrO₂, a low-k film or any III–V compound but AlN. For metals, ωB97M-V's barriers are 15 kJ/mol (29%) too low on average for eight exchanges on dissolved Al and Ga. Against nine etch rates of metals' oxides they are 44 (54%) too low, and order only 8 of 14 clear pairs rightly. Water's own path also runs in such a bath, so a barrier above water's doesn't mean that this etchant slows the step. In our own tests, three new searches in place of the one, with an earlier and less thorough way of following them up, moved 102 barriers by 4 kJ/mol (6%) on average, 13 of them by over 10, and by at most 26. Converging and vibrating the structures again in a triple-zeta basis on every atom moved 21 smaller cases' barriers by 1.2 kJ/mol (1.4%) on average, and by at most 4. The forces leave out the grid's response. Adding it, on a finer grid, moved 34 structures' free energies by 0.3 kJ/mol on average (0.4% of a typical barrier), and by at most 3.", "separate_reactants": {"about": "The zero of every level is the cluster alone at 1 mol/L, and the etchant together with its waters at 1 mol/L, each in the continuum. Its metal has taken up no more water there, so the other levels include any that it then binds.", "cluster": {"centre": "Hf6", "centre's_charge": 1.86, "centre's_neighbours": [{"atoms": "Hf6–O5", "group": "O(Hf), which leaves", "length_ang": 1.968, "bond_order": 0.92, "charge": -0.86, "hydrogen_bonds_accepted": 0}, {"atoms": "Hf6–O7", "group": "OH", "length_ang": 1.984, "bond_order": 0.88, "charge": -0.87, "hydrogen_bonds_accepted": 0, "angle_from_the_leaving_atom": 113}, {"atoms": "Hf6–O8", "group": "OH", "length_ang": 2.009, "bond_order": 0.8, "charge": -0.87, "hydrogen_bonds_accepted": 1, "angle_from_the_leaving_atom": 103}, {"atoms": "Hf6–O9", "group": "OH", "length_ang": 1.998, "bond_order": 0.85, "charge": -0.88, "hydrogen_bonds_accepted": 0, "angle_from_the_leaving_atom": 109}], "highest_filled_eV": -10.87, "lowest_empty_eV": 0.514}, "etchant_with_its_waters": {"molecules": "OH⁻ + 3 H₂O", "highest_filled_eV": -9.85}}, "mechanism": "hydrolysis, in which the metal's uptake of water isn't counted as a step of its own", "lowest_path_found": [{"point": "the reactants' complex", "molecules": "Hf₂H₁₃O₁₁⁻", "free_energy_at_25_C_kJ_per_mol": {"ωB97M-V": -151.1, "PBE0-D3(BJ)": -114.5, "r²SCAN-D4": -136.6, "LC-ωPBE-D3(BJ)": -142.3, "ωB97M-V in C-PCM": -208.7}, "energy_without_thermal_terms_by_ωB97M-V_kJ_per_mol": -229.7, "centre": "Hf6", "centre's_charge": 1.7, "centre's_neighbours": [{"atoms": "Hf6–O5", "group": "OH(Hf), which leaves", "length_ang": 2.201, "bond_order": 0.44, "charge": -0.83, "hydrogen_bonds_accepted": 0}, {"atoms": "Hf6–O7", "group": "OH", "length_ang": 2.06, "bond_order": 0.73, "charge": -0.92, "hydrogen_bonds_accepted": 0, "angle_from_the_leaving_atom": 87}, {"atoms": "Hf6–O8", "group": "OH", "length_ang": 2.119, "bond_order": 0.57, "charge": -0.87, "hydrogen_bonds_accepted": 1, "angle_from_the_leaving_atom": 82}, {"atoms": "Hf6–O10", "group": "OH", "length_ang": 2.041, "bond_order": 0.78, "charge": -0.9, "hydrogen_bonds_accepted": 0, "angle_from_the_leaving_atom": 168}, {"atoms": "Hf6–O11", "group": "OH", "length_ang": 2.035, "bond_order": 0.79, "charge": -0.9, "hydrogen_bonds_accepted": 0, "angle_from_the_leaving_atom": 95}, {"atoms": "Hf6–O12", "group": "OH₂", "length_ang": 2.304, "bond_order": 0.32, "charge": -0.75, "hydrogen_bonds_accepted": 0, "angle_from_the_leaving_atom": 82}]}, {"point": "saddle 1", "what": "Between the two ends of its descents, Hf6–O5 breaks.", "unstable_mode_per_cm": "69i", "that_mode_mostly_changes": ["O5–Hf6"], "free_energy_at_25_C_kJ_per_mol": {"ωB97M-V": -95.5, "PBE0-D3(BJ)": -65.9, "r²SCAN-D4": -88.3, "LC-ωPBE-D3(BJ)": -86.3, "ωB97M-V in C-PCM": -148.6}, "energy_without_thermal_terms_by_ωB97M-V_kJ_per_mol": -178.5, "centre": "Hf6", "centre's_charge": 1.74, "centre's_neighbours": [{"atoms": "Hf6–O5", "group": "OH(Hf), which leaves", "length_ang": 3.157, "bond_order": 0.06, "charge": -0.9, "hydrogen_bonds_accepted": 0}, {"atoms": "Hf6–O7", "group": "OH", "length_ang": 2.111, "bond_order": 0.59, "charge": -0.87, "hydrogen_bonds_accepted": 1, "angle_from_the_leaving_atom": 82}, {"atoms": "Hf6–O8", "group": "OH", "length_ang": 2.028, "bond_order": 0.8, "charge": -0.89, "hydrogen_bonds_accepted": 0, "angle_from_the_leaving_atom": 81}, {"atoms": "Hf6–O10", "group": "OH", "length_ang": 2.065, "bond_order": 0.68, "charge": -0.91, "hydrogen_bonds_accepted": 1, "angle_from_the_leaving_atom": 62}, {"atoms": "Hf6–O11", "group": "OH", "length_ang": 2.007, "bond_order": 0.85, "charge": -0.87, "hydrogen_bonds_accepted": 0, "angle_from_the_leaving_atom": 171}, {"atoms": "Hf6–O12", "group": "OH", "length_ang": 2.102, "bond_order": 0.6, "charge": -0.88, "hydrogen_bonds_accepted": 1, "angle_from_the_leaving_atom": 78}]}, {"point": "the products' complex", "molecules": "HfH₈O₆ + HfH₅O₅⁻", "free_energy_at_25_C_kJ_per_mol": {"ωB97M-V": -96.2, "PBE0-D3(BJ)": -69.0, "r²SCAN-D4": -88.1, "LC-ωPBE-D3(BJ)": -87.6, "ωB97M-V in C-PCM": -148.0}, "energy_without_thermal_terms_by_ωB97M-V_kJ_per_mol": -174.3, "centre": "Hf6", "centre's_charge": 1.75, "centre's_neighbours": [{"atoms": "Hf6–O5", "group": "OH(Hf), which leaves", "length_ang": 3.827, "bond_order": 0, "charge": -0.89, "hydrogen_bonds_accepted": 0}, {"atoms": "Hf6–O7", "group": "OH", "length_ang": 2.071, "bond_order": 0.66, "charge": -0.86, "hydrogen_bonds_accepted": 1}, {"atoms": "Hf6–O8", "group": "OH", "length_ang": 2.111, "bond_order": 0.59, "charge": -0.87, "hydrogen_bonds_accepted": 1}, {"atoms": "Hf6–O10", "group": "OH", "length_ang": 1.998, "bond_order": 0.88, "charge": -0.86, "hydrogen_bonds_accepted": 0}, {"atoms": "Hf6–O11", "group": "OH", "length_ang": 2.043, "bond_order": 0.77, "charge": -0.91, "hydrogen_bonds_accepted": 0}, {"atoms": "Hf6–O12", "group": "OH", "length_ang": 2.044, "bond_order": 0.72, "charge": -0.89, "hydrogen_bonds_accepted": 1}]}], "barrier": {"at_25_C_kJ_per_mol": {"ωB97M-V": 55.5, "PBE0-D3(BJ)": 48.6, "r²SCAN-D4": 48.5, "LC-ωPBE-D3(BJ)": 56.0, "ωB97M-V in C-PCM": 60.8}, "range_over_the_methods_kJ_per_mol": 12.3, "that_range_as_percent_of_ωB97M-V's_barrier": 22, "by_ωB97M-V_it_runs": "from the reactants' complex to saddle 1", "its_parts_by_ωB97M-V_kJ_per_mol": {"energy_in_a_vacuum": 70.1, "the_continuum": -18.9, "zero_point_energy": 2.6, "thermal_enthalpy": -2.9, "minus_T_times_entropy": 4.6}, "the_same_rise_by_the_structures'_B3LYP-D4_kJ_per_mol": 45.0}, "rates": [{"celsius": 25, "barrier_by_ωB97M-V_kJ_per_mol": 55.5, "log10_of_the_rate_per_second_with_1_mol_per_L_of_etchant": {"ωB97M-V": 3.1, "PBE0-D3(BJ)": 4.3, "r²SCAN-D4": 4.3, "LC-ωPBE-D3(BJ)": 3.0, "ωB97M-V in C-PCM": 2.1}}, {"celsius": 80, "barrier_by_ωB97M-V_kJ_per_mol": 56.5, "log10_of_the_rate_per_second_with_1_mol_per_L_of_etchant": {"ωB97M-V": 4.5, "PBE0-D3(BJ)": 5.5, "r²SCAN-D4": 5.6, "LC-ωPBE-D3(BJ)": 4.4, "ωB97M-V in C-PCM": 3.8}}], "net_reaction": {"about": "That bond's reaction with the neutral reagent, between separate molecules in the continuum with no explicit water, each at 1 mol/L but for water, which is pure. Against eight measured equilibria, ωB97M-V's net reactions are 28 kJ/mol (109%) too favourable for the four in which HF replaces a borate's OH, and 6 (47%) off on average for the rest.", "smiles": "O + [OH][Hf]([OH])([OH])[O][Hf]([OH])([OH])[OH] >> [OH][Hf]([OH])([OH])[OH] + [OH][Hf]([OH])([OH])[OH]", "free_energy_at_25_C_kJ_per_mol": {"ωB97M-V": 4.7, "PBE0-D3(BJ)": 6.4, "r²SCAN-D4": 6.4, "LC-ωPBE-D3(BJ)": 4.1, "CCSD(T)": 12.6, "ωB97M-V in C-PCM": 1.8}, "energy_without_thermal_terms_by_ωB97M-V_kJ_per_mol": 36.6}, "starts_in_the_search": 10623, "series": ["M(OH)₃–OM(OH)₃, in which what changes is the element M", "Hf(OH)₃ bound to a metal through O, in which what changes is the group that leaves", "Hf(OH)₃–OHf(OH)₃ with each etchant"], "structures_ang": {"the separate cluster": ["O -1.800 1.002 2.934", "Hf -0.548 -0.175 1.911", "O -1.511 -1.560 0.855", "O 0.728 -0.978 3.224", "O 0.408 0.819 0.498", "Hf 0.603 0.547 -1.441", "O 2.437 0.015 -1.981", "O -0.698 -0.933 -1.832", "O 0.066 2.229 -2.377", "H -2.575 1.449 2.565", "H -1.360 -1.530 -0.115", "H 1.362 -1.684 3.034", "H 3.184 -0.222 -1.414", "H -0.691 -1.492 -2.621", "H 0.396 2.512 -3.241"], "the reactants' complex": ["O 1.060 0.702 -1.795", "Hf -0.005 2.014 -0.519", "O -1.377 2.481 -1.946", "O -0.989 2.919 1.051", "O -0.971 0.138 0.103", "Hf -0.531 -1.978 0.518", "O -2.161 -2.445 -0.651", "O 1.215 -1.136 1.376", "O 1.571 1.345 1.027", "O 0.170 -3.894 0.591", "O -1.567 -2.049 2.268", "O 0.703 -1.774 -1.417", "O 1.225 3.606 -0.859", "H 1.943 0.950 -2.101", "H -2.154 3.023 -1.753", "H -1.461 2.428 1.737", "H -2.630 -1.806 -1.204", "H 2.025 -1.664 1.396", "H 1.481 0.331 1.215", "H -1.916 0.303 0.241", "H 0.886 -0.778 -1.629", "H -1.140 -1.852 3.113", "H 0.285 -2.153 -2.205", "H 1.509 1.793 1.883", "H 0.779 -4.275 -0.056", "H 2.051 3.770 -0.384"], "saddle 1": ["O 1.812 0.519 -3.247", "Hf 0.474 1.107 -1.826", "O -1.026 1.549 -3.132", "O -0.957 1.734 -0.145", "O -0.102 -0.800 -1.358", "Hf -0.623 -1.729 1.613", "O 0.847 -0.272 2.024", "O -2.050 -2.826 0.678", "O 1.933 0.687 -0.096", "O 0.858 -2.676 0.531", "O -0.720 -2.504 3.462", "O -1.863 -0.037 1.474", "O 1.221 3.016 -1.630", "H 2.404 1.151 -3.676", "H -1.869 1.926 -2.845", "H -1.328 1.043 0.515", "H 0.559 0.495 2.540", "H -2.694 -2.641 -0.015", "H 1.525 0.306 0.765", "H 0.415 -1.500 -0.917", "H -2.790 -0.217 1.263", "H -1.369 -3.184 3.693", "H -0.738 2.530 0.362", "H 2.509 1.420 0.170", "H 1.780 -2.457 0.728", "H 1.793 3.360 -0.932"], "the products' complex": ["O -1.759 -3.230 -1.307", "Hf -0.201 -1.915 -1.455", "O 1.550 -0.423 -1.283", "O 1.291 -3.305 -1.157", "O -1.327 -0.259 -1.327", "Hf -0.307 2.277 1.351", "O -0.280 0.404 2.234", "O 1.385 1.585 0.294", "O -0.107 -1.785 0.852", "O -1.843 2.900 2.466", "O 0.813 3.869 1.973", "O -1.299 2.404 -0.432", "O -0.019 -1.892 -3.492", "H -1.624 -4.187 -1.335", "H 2.418 -0.825 -1.125", "H 2.065 -3.239 -0.584", "H -0.945 0.249 2.919", "H 2.083 2.206 0.047", "H -0.170 -0.918 1.378", "H -1.322 0.673 -1.028", "H -2.209 2.732 -0.418", "H 1.731 3.929 1.675", "H 1.481 0.381 -0.647", "H 0.583 -2.316 1.276", "H -2.498 3.247 3.076", "H 0.508 -2.561 -3.951"]}, "run_times": ["search by a learned potential (OrbMol-v2) plus a model of solvation (26 atoms): 650 s on 32 vCPUs (Intel Xeon).", "convergence of saddles, with the descents to their ends, by B3LYP-D4 in C-PCM water, in PySCF (26 atoms): 1,091 s on 16 vCPUs (AMD EPYC).", "relaxation of the lowest candidates by B3LYP-D4 in C-PCM water, in PySCF, 2 runs (26 atoms): 583 to 749 s each on 16 vCPUs (Intel Xeon).", "search by a learned potential (OrbMol-v2) plus a model of solvation, 5 runs (11 to 26 atoms): 147 to 1,357 s each on 16 vCPUs (AMD EPYC).", "vibrations by B3LYP-D4 in C-PCM water, in PySCF, 3 runs (26 atoms): 630 to 804 s each on 32 vCPUs (AMD EPYC, Intel Xeon).", "def2-TZVPD single points in PySCF, in four functionals in SMD water, and in ωB97M-V also in C-PCM and a vacuum, 3 runs (26 atoms): 625 to 1,012 s each on 8 vCPUs (AMD EPYC, Intel Xeon).", "relaxation of the lowest candidates by B3LYP-D4 in C-PCM water, in PySCF (15 atoms): 427 s on 8 vCPUs (AMD EPYC).", "vibrations by B3LYP-D4 in C-PCM water, in PySCF (15 atoms): 311 s on 16 vCPUs (AMD EPYC).", "relaxation of the lowest candidates by B3LYP-D4 in C-PCM water, in PySCF, 3 runs (3 to 11 atoms): 17 to 189 s each on 4 vCPUs (AMD EPYC).", "vibrations by B3LYP-D4 in C-PCM water, in PySCF, 3 runs (3 to 11 atoms): 7 to 174 s each on 4 vCPUs (AMD EPYC).", "search by a learned potential (OrbMol-v2) plus a model of solvation, 2 runs (3 to 9 atoms): 10 to 290 s each on 4 vCPUs (AMD EPYC).", "def2-TZVPD single points in PySCF, in four functionals in SMD water, and in ωB97M-V also in C-PCM and a vacuum, 4 runs (3 to 15 atoms): 18 to 422 s each on 4 vCPUs (AMD EPYC)."]}